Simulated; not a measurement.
{"formula": "RbLiPb2Cl6", "space_group": "R3", "property": "refractive index and optical absorption", "method": {"name": "r²SCAN with spin–orbit coupling, by independent particles, with the shift that would give HSE06's gap without the coupling, and without excitons, local fields or phonons", "program": "dft", "known_error": "In our tests it missed 15 measured gaps of compounds of Tl, Pb or Bi by 0.4 eV on average, mostly too low, and eight refractive indices were 4% too high."}, "notes": ["Each transition is smeared by 0.1 eV, which limits how well an onset is placed.", "If this is a halide perovskite, its gap with the coupling is far too narrow: in our tests by 0.5 eV with germanium, and in static cubic cells by 1.1 to 2.1 with tin and 1.5 with lead.", "The remaining notes are on the crystal's structure and ground state.", "Without spin–orbit coupling, the gap in r²SCAN+rVV10 of a halide of Tl or Pb is typically about 10% too narrow.", "With spin–orbit coupling a gap in r²SCAN+rVV10 is usually too narrow, so it needn't be nearer the real one than the gap without."], "values": {"refractive_index_at_long_wavelengths": 1.93, "electronic_permittivity": 3.74, "refractive_index_at_589_nm": 2.02, "refractive_index_at_589_nm_by_polarisation": {"across c": 2.02, "along c": 2.01}, "birefringence_at_long_wavelengths": 0.011, "birefringence_at_589_nm": 0.01, "abbe_number": 13, "onset_of_direct_absorption_at_1_per_μm_eV": 3.21, "onset_above_band_gap_eV": 0.05, "onset_of_direct_absorption_at_10_per_μm_eV": 3.75, "direct_absorption_at_589_nm_per_μm": 0, "efficiency_of_an_ideal_solar_cell_0.5_μm_thick_by_direct_absorption_percent": 2.6}, "structure": {"cell": {"a": 7.301, "c": 19.264}, "sites": [["Rb", "3a", 0, 0, 0], ["Li", "3a", 0, 0, 0.4752], ["Pb", "3a", 0, 0, 0.276], ["Pb", "3a", 0, 0, 0.7921], ["Cl", "9b", 0.0193, 0.3223, 0.5448], ["Cl", "9b", 0.0348, 0.6118, 0.0501]], "relaxed_in": "r²SCAN+rVV10", "starting_structure": "a calculated one from the Alexandria database"}, "ground_state": {"method": "r²SCAN+rVV10", "program": "dft", "energy_above_hull_meV_per_atom": 92, "magnetic_order": "none"}, "notes_on_the_results": {"notes": ["Every transition is moved up by 0.45 eV, which without the coupling would make the least direct gap 4.32 eV, as in HSE06. The coupling narrows r²SCAN's least direct gap by 1.12 eV, to 2.76 eV, which the shift makes 3.21 eV. It narrows r²SCAN's band gap by 1.03 eV, and the same change turns the 4.18 eV in HSE06 into 3.16 eV.", "Up to 10 eV, the mean ε₂, smoothed by 0.1 eV, has peaks of 4.1 at 5.5 eV and 3.6 at 7.0 eV.", "Sunlight (AM1.5G) offers 1.2 mA/cm² above the band gap of 3.16 eV, of which a film 500 nm thick on a mirror, with no reflection at its front, absorbs 1.0 by direct transitions. With only the radiative loss of a perfect absorber with that gap, a film's efficiency would be 2.6%.", "Without the coupling, by the same functional and shift, absorption would reach 1 per μm at 4.32 eV, which is 0.14 eV above its band gap of 4.18 eV; the index at 589 nm would be 1.96; the Abbe number would be 19.6; a film's efficiency would be 0.0%."]}, "run_times": {"this_property": ["r²SCAN single point, 2 runs (10 atoms): 9 s (50 k-points) and 15 s (5×5×5 k-mesh) on 4 vCPUs (Intel Xeon).", "r²SCAN single point with band energies, 4 runs (10 atoms, 50 k-points): from 13 s (bands at 18 k-points) to 20 s (bands at 41 k-points) on 4 vCPUs (Intel Xeon), summing to 66 s.", "HSE06 single point with band energies (10 atoms, 16 k-points, bands at 2 k-points): 15 s on 16 vCPUs (Intel Xeon).", "r²SCAN+SOC single point with band energies (10 atoms, 50 k-points, with a search for the band edges over many further k-points): 14 s on 16 vCPUs (Intel Xeon).", "r²SCAN+SOC single point with independent-particle optics (10 atoms, 4×4×4 k-mesh, 12×12×12 k-mesh for the optics, 188 bands): 8.0 min on 16 vCPUs (Intel Xeon).", "r²SCAN single point with independent-particle optics (10 atoms, 4×4×4 k-mesh, 12×12×12 k-mesh for the optics, 94 bands): 1.9 min on 16 vCPUs (Intel Xeon).", "r²SCAN single point with independent-particle optics (10 atoms, 4×4×4 k-mesh, 94 bands, k·p interpolation between the k-points): 64 s on 4 vCPUs (Intel Xeon).", "Together these used 2.9 vCPU-hours."]}}